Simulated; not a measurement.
{"formula": "AgRh2F12", "space_group": "P-1", "property": "electric field gradients and quadrupole couplings", "method": {"name": "r²SCAN+rVV10", "program": "dft", "known_error": "In our tests on 74 crystals, none a known magnet or with a U, 83 quadrupole couplings lay typically 10% from the measured ones, but small ones can be far off, and in four salts with nearly degenerate d orbitals Fe's Mössbauer splittings were mostly 1.6 to 3 times too large."}, "notes": ["The gradients are for atoms at rest. Vzz is the tensor's principal value of largest size. A site's number counts its element's sites in the structure's order.", "The gradients are those of the magnetic state, whose order, uneven filling of the orbitals or slight distortion can give a site a gradient or an asymmetry that the structure's symmetry forbids. Where it makes a site's atoms differ, the largest is given.", "The remaining notes are on the crystal's structure and ground state.", "Without a U, r²SCAN+rVV10 can turn an insulating oxide or halide with moments into a metal.", "r²SCAN+rVV10 can give a metal moments that are too large, or that the real one lacks, and can choose the wrong order."], "caution": "The crystal's structure or ground state is in some doubt; see the notes after the results.", "structure": {"cell": {"a": 4.954, "b": 5.535, "c": 8.475, "alpha": 75.91, "beta": 90.57, "gamma": 61.66}, "sites": [["Ag", "1a", 0, 0, 0], ["Rh", "2i", 0.25, 0.5137, 0.7363], ["F", "2i", 0.1741, 0.2596, 0.2906], ["F", "2i", 0.2126, 0.2773, 0.6296], ["F", "2i", 0.2419, 0.2822, 0.9366], ["F", "2i", 0.2824, 0.7433, 0.5533], ["F", "2i", 0.3083, 0.7359, 0.8617], ["F", "2i", 0.3075, 0.734, 0.2278]], "relaxed_in": "r²SCAN+rVV10", "starting_structure": "a guess, made by putting other elements into another crystal's structure, and relaxing or resizing it with learned potentials"}, "values": {"sites": {"Ag": {"Vzz_1e21_V_per_m2": -11.9, "asymmetry": 0.24, "Vzz_axis": "towards a neighbouring F"}, "Rh": {"Vzz_1e21_V_per_m2": 15.6, "asymmetry": 0.13}, "F1": {"Vzz_1e21_V_per_m2": 19.7, "asymmetry": 0.49}, "F2": {"Vzz_1e21_V_per_m2": 19.7, "asymmetry": 0.52}, "F3": {"Vzz_1e21_V_per_m2": 15.6, "asymmetry": 0.24}, "F4": {"Vzz_1e21_V_per_m2": 16.0, "asymmetry": 0.02}, "F5": {"Vzz_1e21_V_per_m2": 16.0, "asymmetry": 0.41}, "F6": {"Vzz_1e21_V_per_m2": 16.2, "asymmetry": 0.53}}}, "ground_state": {"method": "r²SCAN+rVV10", "program": "dft", "energy_above_hull_meV_per_atom": 0, "magnetic_order": "ferromagnetic", "kind_of_order_is_decided_in_this_method": false}, "notes_on_the_results": {"notes": ["By Löwdin's projections, Ag's d orbitals hold 9.39 electrons, and dxy + dx²−y² − (dxz + dyz)/2 − dz² is −0.36, with z along the axis of Vzz. These counts move charge from anions to cations, so they compare only between sites with like neighbours, and to about 0.03 electron. A positive imbalance makes Vzz more positive, but uneven p orbitals, which aren't counted, often outweigh it.", "At Rh, F1, F2, F3, F4, F5 and F6, a coarser mesh of k-points may change the gradient by up to a quarter, or by 0.04 × 10²¹ V/m² where it is small.", "The remaining notes are on the crystal's structure and ground state.", "The magnetic order is undecided, since the lowest states are too close to rank with confidence.", "The ground state leaves out spin–orbit coupling, which is strong on Rh, and can change or remove the moments, and with them the order and any gap."]}, "run_times": {"this_property": ["r²SCAN+rVV10 single point with electric field gradients, 2 runs (15 atoms, spin-polarised): 1.7 min (450 k-points) and 3.0 min (1,056 k-points) on 16 vCPUs (AMD EPYC).", "r²SCAN+rVV10 single point (15 atoms, 540 k-points, spin-polarised): 1.7 min on 16 vCPUs (AMD EPYC).", "Together these used 1.7 vCPU-hours."]}}